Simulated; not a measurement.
{"formula": "RbCdPO4", "space_group": "P2_1/m", "property": "lattice thermal conductivity", "of": {"temperature_K": 300}, "method": {"name": "the phonons' Boltzmann equation with three-phonon, four-phonon and isotope scattering, and wave-like tunnelling between branches, on forces from r²SCAN", "program": "The DFT code, phono3py 4.13 and FourPhonon 1.3, with our own scripts for the force constants", "known_error": "In our test of r²SCAN near 300 K on 7 crystals with such strongly damped phonons, it was typically a factor of 1.4 from the measured value, and mostly too low."}, "notes": ["The crystal is taken as perfectly ordered, and any mixing of its elements on one kind of site, as in a solid solution, would usually lower the conductivity, and greatly if their masses differ widely.", "The conductivity is a mean over directions, for the perfect lattice as it is at 0 K, whether or not that survives to this temperature.", "The force constants were fitted to the forces in 100 randomly displaced supercells, with Born charges found by perturbation theory with r²SCAN.", "The strongest bonds set the cubic forces' share, which says little of a loosely held atom.", "The carriers' medians are weighted by the heat that each mode carries, and that of the free path needn't be the product of the other two. These medians follow whichever modes still carry the heat, so more scattering can raise them.", "Branches are counted from the lowest at each wavevector.", "The phonons' mesh has 567 wavevectors, and a listed mode's share of the heat is that of all its equivalent wavevectors together. The modes nearest Γ also stand for the longer waves that the mesh misses, so their shares, and those of the lowest frequencies, depend on the mesh. The four-phonon rates are sampled at random, so the lifetime and share of a mode that is scattered mostly that way can be far off.", "Tunnelling between branches is in the conductivity, and is left out of the shares of the heat and of the medians.", "An element's sites are numbered in the order in which the structure lists them.", "Wavevectors q are in the reciprocal axes of the conventional cell.", "The remaining notes are on the crystal's structure and ground state.", "The gap in r²SCAN is typically 20 to 30% too narrow, by our tests."], "caution": "Some of these results are doubtful; see the notes after them.", "values": {"conductivity_W_per_m_K": 1.2, "conductivity_by_axis_W_per_m_K": {"a": 1.2, "b": 1.5, "c": 0.96}, "principal_conductivities_W_per_m_K": [0.87, 1.2, 1.5], "isotopically_pure_conductivity_W_per_m_K": 1.2, "conductivity_in_100_nm_grains_W_per_m_K": 1.1, "conductivity_by_axis_within_one_100_nm_grain_W_per_m_K": {"a": 1.1, "b": 1.3, "c": 0.81}, "frequency_below_which_heat_is_carried_in_100_nm_grains_cm-1": {"50%": 42, "90%": 175}, "percent_of_heat_by_the_lowest_three_branches_in_100_nm_grains": 68, "lattice_thermal_diffusivity_mm2_per_s": 0.62, "isochoric_heat_capacity_MJ_per_m3_K": 1.94, "heat_carriers": {"median_free_path_nm": 9.1, "median_speed_km_per_s": 2.0, "median_lifetime_ps": 4.3, "percent_of_heat_capacity_that_carries_half_the_heat": 1.1}, "frequency_below_which_heat_is_carried_cm-1": {"50%": 38, "90%": 135}, "percent_of_heat_by_frequency_cm-1": {"0 to 50": 65, "50 to 100": 21, "100 to 150": 4, "150 to 200": 1, "200 to 250": 2, "250 to 300": 1, "300 to 350": 0, "350 to 400": 1, "over 400": 5}, "percent_of_heat_by_branch": {"1": 25, "2": 27, "3": 20, "4": 3, "5": 3, "6": 3, "7 to 42": 18}, "modes_that_carry_the_most_heat": [{"branch": 3, "at": "q = (0, 1/9, 0)", "equivalent_wavevectors": 2, "frequency_cm-1": 25, "speed_km_per_s": 3.7, "lifetime_ps": 16, "percent_of_heat": 2.6}, {"branch": 3, "at": "q = (1/9, 1/9, 0)", "equivalent_wavevectors": 4, "frequency_cm-1": 33, "speed_km_per_s": 3.5, "lifetime_ps": 9.4, "percent_of_heat": 2.5}, {"branch": 3, "at": "q = (0, 1/9, 1/7)", "equivalent_wavevectors": 4, "frequency_cm-1": 33, "speed_km_per_s": 3.3, "lifetime_ps": 9.1, "percent_of_heat": 2.2}, {"branch": 3, "at": "q = (1/9, 0, 0)", "equivalent_wavevectors": 2, "frequency_cm-1": 30, "speed_km_per_s": 4.1, "lifetime_ps": 9.2, "percent_of_heat": 2.0}, {"branch": 2, "at": "q = (1/9, 1/9, 0)", "equivalent_wavevectors": 4, "frequency_cm-1": 24, "speed_km_per_s": 2.6, "lifetime_ps": 14, "percent_of_heat": 2.0}, {"branch": 2, "at": "q = (1/9, 0, −1/7)", "equivalent_wavevectors": 2, "frequency_cm-1": 19, "speed_km_per_s": 2.6, "lifetime_ps": 22, "percent_of_heat": 1.9}, {"branch": 3, "at": "q = (0, 0, 1/7)", "equivalent_wavevectors": 2, "frequency_cm-1": 28, "speed_km_per_s": 3.9, "lifetime_ps": 9.6, "percent_of_heat": 1.8}, {"branch": 2, "at": "q = (1/9, 1/9, −1/7)", "equivalent_wavevectors": 4, "frequency_cm-1": 26, "speed_km_per_s": 2.7, "lifetime_ps": 11, "percent_of_heat": 1.8}], "heat_capacity_weighted_anharmonic_linewidth_percent_of_frequency": 6.8, "cubic_forces_at_classical_thermal_displacements_percent_of_harmonic": 14, "four_phonon_percent_of_heat_carrying_phonons_scattering": 21, "tunnelling_percent_of_conductivity": 20}, "structure": {"cell": {"a": 5.472, "b": 5.72, "c": 7.348, "beta": 107.5}, "sites": [["Rb", "2e", 0.1961, 0.25, 0.4342], ["Cd", "2e", 0.289, 0.25, 0.9664], ["P", "2e", 0.7377, 0.25, 0.8423], ["O", "2e", 0.9025, 0.25, 0.7053], ["O", "2e", 0.9149, 0.25, 0.0489], ["O", "4f", 0.4467, 0.5348, 0.1909]], "relaxed_in": "r²SCAN", "starting_structure": "a calculated one from the Alexandria database"}, "ground_state": {"method": "r²SCAN", "program": "dft", "energy_above_hull_meV_per_atom": 0, "magnetic_order": "none"}, "notes_on_the_results": {"notes": ["The direction of the lowest principal value lies 12° from the normal to a and b.", "The conductivity would be 25% higher without four-phonon scattering, and 1% lower in the relaxation-time approximation.", "Our own correction for the longest sound waves, which phono3py's mesh samples poorly, gives 11% of the conductivity.", "The grains' walls are taken to scatter every phonon. The conductivity in grains includes 0.24 W/(m K) of tunnelling, which was calculated again with the walls' scattering added to the modes' widths. The values by axis within one grain include tunnelling.", "Tunnelling isn't calculated again for the mean values without four-phonon scattering and with one isotope of each element, but is held at 0.24 W/(m K).", "By the fitted force constants, the lowest optical mode at Γ is 45 cm⁻¹, moving the atoms mostly along b, with 46% of its kinetic energy on O (31% on O2 and 15% on O3), 39% on Cd and 11% on Rb; and the lowest mode of the waves that double the cell, at q = (0, 0, 1/2), is 29 cm⁻¹, moving the atoms mostly along b, with 62% of its kinetic energy on Cd and 19% on O (11% on O3). Under 40 cm⁻¹ the fit can be off by tens of cm⁻¹, and can hide a weak instability. A mode can be low because its atoms are heavy, so these shares needn't show which atom is held most loosely.", "At 300 K its phonons are strongly damped. Heat then also shifts their frequencies, which is left out, and can change the value by a third or more.", "A separate calculation of its harmonic spectrum, by frozen waves, found no imaginary mode at its own wavevectors."]}, "run_times": {"this_property": ["Drawing of randomly displaced supercells: 2 s on 4 vCPUs (Intel Xeon).", "r²SCAN single point, 66 runs: from 7 s (70 atoms, 4 k-points) to 34 s (70 atoms, 6 k-points) on 16 vCPUs, summing to 16 min.", "r²SCAN single point, 38 runs: from 13 s (42 atoms, 4 k-points) to 40 s (70 atoms, 3 k-points) on 4 vCPUs (Intel Xeon), summing to 17 min.", "r²SCAN DFPT permittivity and Born charges with their ground state (14 atoms, 48 k-points, further k-points of its own for the field's response): 20 s on 16 vCPUs (Intel Xeon).", "phono3py and FourPhonon, phonon Boltzmann transport with three-phonon scattering and randomly sampled four-phonon processes, after a fit of force constants to given forces (14 atoms, 567 three-phonon q-points): 6.0 min on 16 vCPUs (AMD EPYC).", "Together these used 7.0 vCPU-hours."]}}